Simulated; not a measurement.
{"formula": "CaNiZnSi2", "space_group": "I-4m2", "property": "optical response and colour of a metal", "method": {"name": "r²SCAN", "program": "dft", "known_error": "In our tests on 21 metals, its reflectance near 633 nm missed the measured one by 4 percentage points in the median, but by 19 to 28 in copper, TiN and AuAl₂, and in an earlier test by 38 in VN."}, "notes": ["The spectrum is that of independent particles, without local fields or spin–orbit coupling. The free electrons' damping isn't calculated, but taken as 0.1 eV. The transitions between bands are smeared by 0.1 eV, and their lifetimes, which would smooth peaks and dips, are left out.", "A reflectance is a flat surface's at normal incidence, and the colour is that of its mirror reflection in daylight. They and ε are means over polarisations. The film is free-standing and has that mean ε, and the sunlight is AM1.5G. The sphere is far smaller than the wavelength, and a value for a range is a mean over photon energy. The dip is the lowest clear local minimum from 390 to 750 nm, and its place is only rough.", "The lowest plasmon is taken as the first energy at which ε₁ rises through zero with an ε₂ under 2, or under 5 if that zero is sharp. The strongest peak of energy loss can lie far higher. Over 8 eV ε₁ often grazes zero, so the plasmon can be many eV wide, and another zero could have counted. Its energy hasn't been tested against measurement."], "values": {"unscreened_plasma_energy_of_free_electrons_eV": 4.91, "least_unscreened_plasma_energy_over_polarisations_eV": 4.8, "polarisation_of_plasmon_and_onset": "none, as they are those of the mean ε", "lowest_plasmon_eV": 15.73, "interband_onset_eV": null, "reflectance_percent": {"450 nm": 45, "550 nm": 40, "633 nm": 34, "650 nm": 32}, "permittivity_at_633_nm": {"ε1": 6.3, "ε2": 9.0}, "dip_in_reflectance": {"wavelength_nm": 680, "reflectance_percent": 31}, "interband_ε2": {"0.5 eV": 29, "0.75 eV": 32, "1 eV": 22, "1.25 eV": 12, "1.5 eV": 9.1, "2 eV": 9.3, "3 eV": 14, "5 eV": 7.9}, "colour_CIELAB": {"L*": 69, "a*": -2, "b*": -6, "C*": 6}, "sunlight_absorbed_by_an_opaque_piece_percent": 48, "daylight_through_a_10_nm_film_percent": 35, "width_of_hyperbolic_range_eV": 0.0, "absorption_of_a_small_sphere_in_water_um2_per_um3": {"400 to 700 nm": 13, "700 to 1350 nm": 11}, "mean_interband_ε2_from_800_to_2500_nm": 21}, "structure": {"cell": {"a": 4.008, "c": 10.046}, "sites": [["Ca", "2a", 0, 0, 0], ["Ni", "2c", 0, 0.5, 0.25], ["Zn", "2d", 0, 0.5, 0.75], ["Si", "4e", 0, 0, 0.3814]], "relaxed_in": "r²SCAN", "starting_structure": "a calculated one from the Open Quantum Materials Database"}, "ground_state": {"method": "r²SCAN", "program": "dft", "energy_above_hull_meV_per_atom": 31, "magnetic_order": "none"}, "notes_on_the_results": {"notes": ["The free electrons' plasma energy is 4.91 eV (4.8 across c and 5.1 along c). The mean ε₁ first rises through zero at 1.68 eV, but with an ε₂ of 7.1 that is too damped to count as a plasmon. The lowest zero that is sharp, or has little loss, is the plasmon at 15.73 eV.", "Up to 8 eV, the mean ε₂ of the transitions between bands has local peaks of 32 at 0.7 eV and 16 at 3.4 eV. It is already over 1 at 0.3 eV, the lowest energy that is looked at, so no onset is given. A clear window, in which it stays under 1 just above the plasmon, is looked for only where the plasmon lies under 5 eV.", "At 633 nm, depending on the polarisation, it reflects 31% across c and 39% along c, a contrast of 9 points by the unrounded values.", "Between 0.5 and 5 eV, a small sphere of it in water absorbs with its most prominent peak at 1.64 eV, where its cross-section for each volume is 21 μm² per μm³ and ε is −2.3 + 7.3i for the polarisation that absorbs most. By 5 eV that cross-section has risen further, to 64. The sphere's plasmon needs ε₁ near −3.5 and a small ε₂.", "From 3.44 eV to 3.73 eV, ε₁ is negative for one polarisation and positive for another, and that is the widest of several such stretches. But to count as hyperbolic it has to be larger in size than ε₂ in both, and no such range is 0.05 eV wide. Within that stretch it comes nearest at 3.56 eV, where ε is −2.5 + 15i across c and 1.2 + 13i along c."]}, "run_times": {"this_property": ["r²SCAN single point with independent-particle optics (5 atoms, 864 k-points, 60 bands, k·p interpolation between the k-points): 47 s on 4 vCPUs (AMD EPYC)."]}}